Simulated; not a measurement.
{"formula": "La2Rh3Al9", "space_group": "Cmcm", "property": "surface energy and work function", "of": {"face": "(0 0 1)", "terminations": ["La2Al3, with 2 Al at 1.70 Å beneath it as cut", "2 Al, with Al at 0.36 Å beneath it as cut"]}, "method": {"name": "r²SCAN on a slab", "program": "dft", "known_error": "In our r²SCAN tests, work functions were 0.2 eV too low on average and up to 0.7 (37 faces of 16 crystals), and five elements' mean surface energies within 21% of measurement; compounds' are untested."}, "notes": ["The surface stress is rough: in our test on one face of a metal, it went from 0.8 to 1.9 N/m with the mesh and the thickness.", "The cut breaks 17.7 Al–Al (2.78 to 3.18 Å), 15.7 La–Al (3.11 to 3.23 Å), 11.8 La–Rh (3.46 to 3.53 Å) and 5.9 Rh–Al (2.61 to 2.62 Å) bonds per nm², for the two new faces together.", "The slab's two sides differ, so its energy and stress are their means, and any pair of numbers is in the order of the terminations.", "The slab is bare and stoichiometric. A learned potential (PET-OMat) chose its cut and starting positions, from which r²SCAN relaxed it, with its middle held. A reconstruction may have been missed, and no other thickness was tried."], "structure": {"cell": {"a": 13.163, "b": 7.738, "c": 9.626}, "sites": [["La", "8g", 0.1611, 0.167, 0.25], ["Rh", "4a", 0, 0, 0], ["Rh", "8e", 0.3293, 0, 0], ["Al", "4c", 0, 0.8658, 0.25], ["Al", "8f", 0, 0.3346, 0.0362], ["Al", "8g", 0.1027, 0.5573, 0.25], ["Al", "16h", 0.1659, 0.1702, 0.5733]], "relaxed_in": "r²SCAN", "starting_structure": "a calculated one from the Materials Project", "slab": {"atoms": 56, "thickness_A": 19.3, "surface_cell": {"a": 7.63, "b": 7.63, "gamma": 119.1}}}, "values": {"mean_surface_energy_J_per_m2": 1.42, "work_function_eV": [3.0, 4.41], "mean_tensile_surface_stress_averaged_over_directions_N_per_m": 1.7, "outer_atoms_move_out_from_slab_middle_A": [{"La": 0.24, "Al": -0.1}, {"Al": -0.04}]}, "ground_state": {"method": "r²SCAN", "program": "dft", "energy_above_hull_meV_per_atom": 0, "magnetic_order": "none"}, "run_times": {"this_property": ["The learned potential PET-OMat, first guess at the structure, which DFT may not use (28 atoms): 7 s on 4 vCPUs (AMD EPYC).", "The learned potential PET-OMat, screening and relaxations of candidate slabs, 4 runs: from 66 s (at most 112 atoms, 1 face) to 4.1 min (at most 112 atoms, 12 faces) on 16 vCPUs, summing to 8.5 min.", "r²SCAN relaxation in a fixed cell, 3 runs (56 atoms, cell with vacuum): from 37 s (20 k-points, 5 steps) to 1.8 min (25 k-points, 6 steps) on 16 vCPUs (Intel Xeon), summing to 4.1 min.", "r²SCAN single point, 6 runs: from 68 s (56 atoms, 42 k-points, cell with vacuum) to 88 s (28 atoms, 420 k-points) on 16 vCPUs (Intel Xeon), summing to 7.8 min.", "Together these used 5.5 vCPU-hours.", "These runs were for 3 cuts of its faces together."]}}